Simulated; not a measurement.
{"formula": "NbFeIrPt", "space_group": "I-4m2", "property": "orbital make-up of the electronic states", "method": {"name": "r²SCAN, with Löwdin's projections of the states", "program": "our DFT code", "known_error": "In our tests on 61 crystals, our DFT code and VASP agreed within 0.05 eV on a centre and 1 point on a share nine times in ten, but another choice of orbitals often changes a share by 10 to 60% of itself, and typically moves a centre by 0.1 eV, or by 0.3 for an early metal's d and 0.7 for a metal's p."}, "notes": ["Our DFT code projects the states on free atoms' orbitals, made orthogonal by Löwdin's method, and our own script averages over energy, so counts and shares are approximate.", "A shell's centre is the mean energy of the middle 80% of its filled states, over all its element's atoms, and its marks are the means around their 10% and 90% points. Its count includes its share of the bonds, so a formally empty shell has one too.", "Energies are from the Fermi level, and states are counted down to −12 eV, or −17 for Nb 4d. A shell may have gaps between its marks, so its centre is a mean and needn't be a level. Weight in a distant band can pull a mark far out, and the centre too.", "Densities of states are of both spins, and are converged to about 5%, except beside narrow peaks and in dips. Those at the Fermi level are averaged over about 0.1 eV, so beside a steep edge they take in its tail.", "The rest of the states lies in shells that aren't named, such as most elements' outer s, or in no orbital, as between the atoms. Most metals' empty p shells aren't projected on, so their neighbours' counts and shares take in part of that weight.", "These states are calculated without spin–orbit coupling, which would split Ir 5d and Pt 5d.", "The remaining notes are on the crystal's structure and ground state.", "r²SCAN puts the magnetic metals Cr, Fe and Co too low in energy beside many of their compounds, so one that has been made can seem unstable, most of all where that element is among its competing phases.", "r²SCAN can give a metal moments that are too large, or that the real one lacks, and can choose the wrong order."], "structure": {"cell": {"a": 3.926, "c": 7.665}, "sites": [["Nb", "2a", 0, 0, 0], ["Fe", "2b", 0, 0, 0.5], ["Ir", "2c", 0, 0.5, 0.25], ["Pt", "2d", 0, 0.5, 0.75]], "relaxed_in": "r²SCAN", "starting_structure": "a calculated one from the Alexandria database"}, "values": {"filled_shells": {"Nb 4d": {"electrons_per_atom": 4.2, "centre_eV": -3.2, "lower_mark_eV": -6.1, "upper_mark_eV": -0.7}, "Fe 3d": {"electrons_per_atom": 6.6, "centre_eV": -2.97, "lower_mark_eV": -5.2, "upper_mark_eV": -0.7}, "Ir 5d": {"electrons_per_atom": 8.0, "centre_eV": -3.23, "lower_mark_eV": -5.7, "upper_mark_eV": -1.2}, "Pt 5d": {"electrons_per_atom": 8.8, "centre_eV": -4.22, "lower_mark_eV": -6.0, "upper_mark_eV": -1.7}}, "states_at_the_fermi_level_per_eV_per_atom": 0.51, "mean_states_per_eV_per_atom_in_ranges_from_the_fermi_level": {"−1.5 to 0 eV": 0.84, "−0.3 to 0 eV": 0.53, "0 to 0.3 eV": 0.48, "0 to 1.5 eV": 0.69}, "shares_at_the_fermi_level_percent": {"Fe 3d": 33, "Nb 4d": 29, "Ir 5d": 16, "Pt 5d": 8, "the rest": 15}, "states_at_the_fermi_level_per_eV_per_atom_of_its_element": {"Nb 4d": 0.59, "Fe 3d": 0.68, "Ir 5d": 0.32, "Pt 5d": 0.15}}, "ground_state": {"method": "r²SCAN", "program": "our DFT code", "energy_above_hull_meV_per_atom": 9, "magnetic_order": "ferromagnetic"}, "notes_on_the_results": {"notes": ["Within 1.5 eV of the Fermi level the density of states, per eV and atom and averaged over about 0.1 eV, is highest (1.23) at the lower end of that range. Within 1.5 eV of the Fermi level it is lowest (0.42) at +0.65 eV."]}, "run_times": {"this_property": ["Our DFT code, r²SCAN single point with density of states (4 atoms, 10×10×10 k-mesh, 19×19×19 k-mesh for the density of states, spin-polarised): 33 s on 16 vCPUs (AMD EPYC)."]}}